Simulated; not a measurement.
{"formula": "MgHgSn2As4", "space_group": "I-4", "property": "point defect", "of": {"defect": "Hg on Mg's site"}, "method": {"name": "r²SCAN+rVV10 supercell at one k-point, searched from several starting structures in PBEsol, corrected for its size, and set against HSE06's band edges", "program": "VASP 6.6.1, with our DFT code for the band edges and the permittivity, and pydefect 0.10.1 for the correction"}, "notes": ["An electron that might trap itself beside it wasn't sought. Only the nearest neighbours are listed, so longer bonds may be left out.", "The remaining notes are on the crystal's structure and ground state.", "The ground state's two gaps alone don't show whether spin–orbit coupling has inverted the bands."], "caution": "Some of these results are doubtful; see the notes after them.", "structure": {"cell": {"a": 6.095, "c": 11.921}, "sites": [["Mg", "2a", 0, 0, 0], ["Hg", "2c", 0, 0.5, 0.25], ["Sn", "2b", 0, 0, 0.5], ["Sn", "2d", 0, 0.5, 0.75], ["As", "8g", 0.2467, 0.2518, 0.8766]], "relaxed_in": "r²SCAN+rVV10", "starting_structure": "a calculated one from the Open Quantum Materials Database"}, "values": {"host_band_gap_eV": 0.46, "stable_charges": [0], "transition_levels": [], "formation_energy_with_fermi_level_at_valence_band_top_eV": {"0": 0.1}, "formation_energy_with_fermi_level_in_mid_gap_eV": 0.1, "growth_for_these_energies": {"favours_the_defect": "most", "chemical_potentials_from_elements_at_0_K_eV": {"Hg": 0.0, "Mg": -1.39}, "in_equilibrium_with": ["the phases into which the crystal would decompose, in its place", "elemental Hg", "solid MgSnAs₂ from the Materials Project", "solid MgAs₄ from the Materials Project", "solid SnAs (structure by analogy)"]}}, "ground_state": {"method": "r²SCAN+rVV10", "program": "our DFT code", "energy_above_hull_meV_per_atom": 13, "magnetic_order": "none"}, "notes_on_the_results": {"notes": ["Charges from +2 to −2 were calculated, in a supercell of 48 atoms whose images lie 11.3 Å apart. There, at one mean-value k-point, away from Γ, VASP relaxed 15 defect structures with PBEsol, and then, with r²SCAN+rVV10, the best at each charge that the defect held. A relaxation stops, often at its first step in the second functional, once it is predicted to gain under 4 meV more in the first or 8 meV in the second, and that gain is counted. One that runs out of steps may have up to 50 meV left. The size correction (after Kumagai and Oba) uses a static permittivity of 15.8 to 17.1 by axis, from our DFT code's perturbation theory with r²SCAN. That functional gives this crystal a direct gap of only 0.19 eV, so the permittivity is a rough one, from a coarse k-mesh that avoids the points of high symmetry.", "Aligned by the mean electrostatic potential, HSE06's valence-band top lies 0.15 eV below r²SCAN+rVV10's, and its conduction-band bottom 0.15 eV above r²SCAN+rVV10's, whose gap is 0.16 eV with the supercell's settings. These values leave out spin–orbit coupling, which narrows the ground state's gap by 0.09 eV. Unless it is said below, a deep level stays put while those edges move, so its depth changes by that edge's shift.", "The defect is neutral at every Fermi level, with no level in the gap.", "At a charge of 0, it has 4 As at 2.62 Å, where Mg had 4 As at 2.60 Å.", "These energies put the crystal 13 meV per atom above its competing phases of other formulas, which is within the functional's error, so it is taken as level with them, which narrows the chemical potentials' range or fixes them.", "The remaining notes are on the crystal's structure and ground state.", "In r²SCAN+rVV10, a gap as narrow as this crystal's is often half the real one, or less."], "on_the_method": {"known_error": "This sort of defect wasn't checked systematically, but donors' levels deeper than 0.1 eV were 0.4 eV from measured ones on average, and anion vacancies' 0.6 eV; formation energies were 0.5 eV off for Schottky and Frenkel pairs, nearly all in halides, and a like calculation of neutral oxygen vacancies was 0.8 eV off."}}, "run_times": {"this_property": ["Our DFT code, r²SCAN single point, 2 runs (8 atoms): 10 s (4×4×4 k-mesh) and 21 s (200 k-points) on 4 vCPUs (Intel Xeon Platinum 8259CL).", "Our DFT code, r²SCAN single point with band energies, 3 runs (8 atoms, 5×5×5 k-mesh): from 15 s (bands at 3 k-points) to 30 s (bands at 97 k-points) on 4 vCPUs (Intel Xeon), summing to 62 s.", "Our DFT code, HSE06 single point (8 atoms, 75 k-points): 71 s on 16 vCPUs (AMD EPYC).", "Our DFT code, HSE06 single point with band energies (8 atoms, 75 k-points, bands at 3 k-points): 2.0 min on 16 vCPUs (AMD EPYC).", "Our DFT code, r²SCAN single point with band energies (8 atoms, 75 k-points, bands at 4 k-points): 12 s on 4 vCPUs (AMD EPYC).", "Our DFT code, r²SCAN DFPT permittivity and Born charges with their ground state (8 atoms, 4×4×4 k-mesh): 3.4 min on 16 vCPUs (AMD EPYC).", "Our DFT code, r²SCAN DFPT Γ-point phonons with their ground state (8 atoms, 4×4×4 k-mesh): 11 min on 16 vCPUs (AMD EPYC).", "pydefect, finite-size charge corrections, 12 runs: 2 to 3 s each on 4 vCPUs (AMD EPYC), summing to 29 s.", "Its runs, timed or not, include those on the perfect crystal, and any on an element, but not those behind its hull of competing phases."]}}